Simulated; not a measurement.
{"formula": "LaIr2", "space_group": "Fd-3m", "property": "relaxed structure and ground state", "method": {"name": "vdW-DF3-opt2", "program": "VASP 6.6.1", "in_general": "The crystal is relaxed with density functional theory in VASP, a plane-wave PAW code, using vdW-DF3-opt2, a nonlocal van der Waals functional, with spin. DFT starts from a learned potential's guess (PET-MAD or PET-OMat) where that lies near the starting structure, and from the starting structure too where the guess goes far. A few collinear magnetic orders are tried wherever a moment survives, and the relaxation keeps the starting symmetry unless such an order lowers it. All this is at 0 K, for perfectly ordered crystals, without zero-point energy, spin–orbit coupling or a Hubbard U. VASP gives the energies, forces and stresses, and our own optimiser moves the atoms and the cell, with the stress corrected for the finite cutoff."}, "values": {"volume_Å3_per_atom": 18.92, "density_g_per_cm3": 15.31, "formation_energy_eV_per_atom": -0.739, "band_gap_eV": 0.0, "magnetic_order": "none"}, "structure": {"origin_choice": 2, "cell": {"a": 7.686}, "sites": [["La", "8a", 0.125, 0.125, 0.125], ["Ir", "16d", 0.5, 0.5, 0.5]], "relaxed_in": "vdW-DF3-opt2", "starting_structure": "a measured one from the Crystallography Open Database", "before_relaxation": {"space_group": "Fd-3m", "origin_choice": 2, "cell": {"a": 7.686}, "sites": [["La", "8a", 0.125, 0.125, 0.125], ["Ir", "16d", 0.5, 0.5, 0.5]]}}, "measured": ["Measured at an unlisted temperature: a = 7.686 Å (Compton and Matthias, Acta Crystallographica 12, 651, 1959; COD 2310884). The relaxed volume is the same."], "notes_on_the_results": {"notes": ["Relaxed LaIr₂: space group Fd-3m, 6 atoms in the primitive cell, 18.92 Å³ per atom, 15.31 g/cm³", "Neighbours: La has 12 Ir at 3.19 Å and 4 La at 3.33 Å. Ir has 6 Ir at 2.72 Å and 6 La at 3.19 Å [icosahedron].", "Formation energy: −0.739 eV per atom, from double hcp La (space group P6_3/mmc) and fcc Ir (space group Fm-3m).", "Magnetism: no moments. No lower state came from starting with parallel spins.", "Band gap (vdW-DF3-opt2): none, so it is a metal. The density of states at the Fermi level, averaged over about 0.1 eV, is 0.36 per eV per atom."]}, "run_times": {"this_calculation": ["VASP, vdW-DF3-opt2 single point, 4 runs (6 atoms): from 27 s (6×6×6 k-mesh, light settings) to 66 s (432 k-points) on 16 vCPUs (AMD EPYC), summing to 3.4 min.", "The learned potential PET-OMat, finite-difference Hessian to precondition DFT's relaxation (6 atoms): 8 s on 4 vCPUs (AMD EPYC).", "VASP, vdW-DF3-opt2 relaxation (6 atoms, 6×6×6 k-mesh, 3 steps): 91 s on 16 vCPUs (AMD EPYC).", "VASP, vdW-DF3-opt2 single point with band energies (6 atoms, 7×7×7 k-mesh, bands at 45 k-points): 75 s on 16 vCPUs (AMD EPYC).", "Together these used 98 vCPU-minutes."]}}